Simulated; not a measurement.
{"formula": "LiPuAs2", "space_group": "Pm", "property": "orbital make-up of the electronic states", "method": {"name": "r²SCAN, with Löwdin's projections of the states", "program": "our DFT code", "known_error": "In our tests on 61 crystals, our DFT code and VASP agreed within 0.05 eV on a centre and 1 point on a share nine times in ten, but another choice of orbitals often changes a share by 10 to 60% of itself, and typically moves a centre by 0.1 eV, or by 0.3 for an early metal's d and 0.7 for a metal's p."}, "notes": ["Our DFT code projects the states on free atoms' orbitals, made orthogonal by Löwdin's method, and our own script averages over energy, so counts and shares are approximate.", "A shell's centre is the mean energy of the middle 80% of its filled states, over all its element's atoms, and its marks are the means around their 10% and 90% points. Its count includes its share of the bonds, so a formally empty shell has one too.", "Energies are from the Fermi level, and states are counted down to −12 eV, or −17 for Pu 6d, As 4s and As 4p. A shell may have gaps between its marks, so its centre is a mean and needn't be a level. Weight in a distant band can pull a mark far out, and the centre too.", "In reality the 5f states of Pu are much changed by spin–orbit coupling and by correlation, which are left out, so their figures are only a rough guide.", "Densities of states are of both spins, and are converged to about 5%, except beside narrow peaks and in dips. Those at the Fermi level are averaged over about 0.1 eV, so beside a steep edge they take in its tail.", "The rest of the states lies in shells that aren't named, such as most elements' outer s, or in no orbital, as between the atoms. Most metals' empty p shells aren't projected on, so their neighbours' counts and shares take in part of that weight.", "The d shell of Pu is wide enough to take in part of the neighbours' states, so its weight in the filled states and at the Fermi level can be too high.", "The remaining notes are on the crystal's structure and ground state.", "A partly filled 5f shell has several states in r²SCAN, and a calculation can end in one that is up to 0.1 eV per atom above the lowest, with another gap and another ranking of the magnetic orders. In our tests, r²SCAN's volumes for metals with moments on plutonium ran from 6% too small to 10% too large. An order of the 5f electrons can distort a crystal far more here than it really does: in our tests it strained a cubic one by 3.5%.", "The ground state's moments on plutonium are the spins alone, without the orbital moments that spin–orbit coupling brings. The real moments on plutonium, and their order, may be quite different, and in many such metals they vanish.", "DFT can miss strong correlation in the 5f bands of plutonium, so the real states at the Fermi level may be quite different.", "r²SCAN can give a metal moments that are too large, or that the real one lacks, and can choose the wrong order."], "caution": "The crystal's structure or ground state is in some doubt; see the notes after the results.", "structure": {"cell": {"a": 7.91, "b": 3.943, "c": 10.466, "beta": 90.74}, "sites": [["Li", "1a", 0, 0, 0], ["Li", "1a", 0.4985, 0, 0.0006], ["Li", "1b", 0.2486, 0.5, 0.9994], ["Li", "1b", 0.7491, 0.5, 0.0008], ["Pu", "1a", 0.2554, 0, 0.2717], ["Pu", "1a", 0.7552, 0, 0.272], ["Pu", "1b", 0.4969, 0.5, 0.7287], ["Pu", "1b", 0.9948, 0.5, 0.7279], ["As", "1a", 0.0193, 0, 0.4978], ["As", "1a", 0.2463, 0, 0.8366], ["As", "1a", 0.5181, 0, 0.4986], ["As", "1a", 0.7454, 0, 0.8386], ["As", "1b", 0.0014, 0.5, 0.1638], ["As", "1b", 0.2309, 0.5, 0.5018], ["As", "1b", 0.5012, 0.5, 0.1633], ["As", "1b", 0.7303, 0.5, 0.502]], "relaxed_in": "r²SCAN", "starting_structure": "a calculated one from the Alexandria database"}, "values": {"filled_shells": {"Pu 6d": {"electrons_per_atom": 2.3, "centre_eV": null, "lower_mark_eV": null, "upper_mark_eV": -1.0}, "Pu 5f": {"electrons_per_atom": 5.3, "centre_eV": -1.13, "lower_mark_eV": -2.1, "upper_mark_eV": -0.3}, "As 4s": {"electrons_per_atom": 1.5, "centre_eV": -10.41, "lower_mark_eV": -12.6, "upper_mark_eV": -7.1}, "As 4p": {"electrons_per_atom": 3.6, "centre_eV": -2.47, "lower_mark_eV": -4.9, "upper_mark_eV": -1.0}}, "states_at_the_fermi_level_per_eV_per_atom": 0.13, "mean_states_per_eV_per_atom_in_ranges_from_the_fermi_level": {"−1.5 to 0 eV": 1.01, "−0.3 to 0 eV": 0.65, "0 to 0.3 eV": 0.34, "0 to 1.5 eV": 0.47}, "shares_at_the_fermi_level_percent": {"Pu 5f": 63, "As 4p": 24, "Pu 6d": 9, "As 4s": 2, "the rest": 3}, "states_at_the_fermi_level_per_eV_per_atom_of_its_element": {"Pu 6d": 0.046, "Pu 5f": 0.31, "As 4s": 0.004, "As 4p": 0.059}}, "ground_state": {"method": "r²SCAN", "program": "our DFT code", "energy_above_hull_meV_per_atom": 0, "magnetic_order": "ferrimagnetic", "kind_of_order_is_decided_in_this_method": false}, "notes_on_the_results": {"notes": ["Part of Pu 6d lies far down, among the s bands, which pull its lower mark down to −10.6 eV, and can pull its centre too, which comes out at −3.67 eV, so neither is given as a value.", "Within 1.5 eV of the Fermi level the density of states, per eV and atom and averaged over about 0.1 eV, is highest (1.73) at −1.30 eV. It stays above half of that from −2.23 to −0.98 eV, which reaches beyond those 1.5 eV. Within 1.5 eV of the Fermi level it is lowest (0.12) at +0.05 eV.", "The remaining notes are on the crystal's structure and ground state.", "The crystal's structure is within 0.1 Å of space group P2_1/m.", "The crystal's relaxation began in space group P4/nmm with 8 atoms in the primitive cell, and didn't keep that symmetry.", "The magnetic order is undecided, since the lowest states are too close to rank with confidence. Its opposed Pu moments are equal, as in an antiferromagnet, and it counts as ferrimagnetic only because no symmetry relates their sites.", "Against the structure on which the magnetic orders were first compared, the lowest one's relaxation strains the crystal by up to 1.7% and shifts atoms by up to 0.16 Å.", "The ground state's bands, in r²SCAN, touch or overlap only slightly, and that functional can close a real gap.", "Spin–orbit coupling takes the ground state's density of states at the Fermi level from 0.13 to 0.39 per eV per atom."]}, "run_times": {"this_property": ["Our DFT code, r²SCAN single point with density of states (16 atoms, 180 k-points, 1,071-point k-mesh for the density of states, spin-polarised): 14 min on 16 vCPUs (Intel Xeon)."]}}